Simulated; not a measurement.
{"series": "Cd on Mo's site in different crystals", "what_changes": "the host, in order of its band gap", "about": "These values are gathered from the members' own records, and the series may have further members that aren't given here. A pair of members is compared in the methods that have both. The methods disagree on it if two put it in opposite orders, each by more than any stated margin, and it's otherwise too close to tell if one is within that margin. Signs are counted likewise. A percentage is null where the mean size is within the margin. Agreement between methods doesn't show that they're right.", "quantities": [{"quantity": "the donor level, at which it stops being positive, in eV below the conduction-band bottom", "methods_and_checks": ["Each member is one guest atom in a supercell at one k-point, corrected for the cell's size, and usually by a larger cell in r²SCAN, which in narrow gaps has four. With VASP its structures were searched for in PBEsol and relaxed in r²SCAN, with rVV10 where that is named. The hybrids HSE06 and DD-RSH-CAM, in our DFT code, start mainly from those and from each other's, and r²SCAN's levels are set against HSE06's band edges, so the three aren't independent. Spin–orbit coupling is left out. Where an element has several sites, members may be on different ones. A value that isn't settled is left out, and the members' own records have further doubts. On 104 measured levels r²SCAN was 14% of the gap off on average, which passed our mark. It missed on 3d metals on a site and in Ge. On 105 measured levels HSE06 was 13% of the gap off on average, which passed our mark. It missed on 3d metals on a site, on interstitials and in Ge. On 98 measured levels DD-RSH-CAM was 16% of the gap off on average, which passed our mark. It missed on 3d metals on a site, on interstitials, in Ge, on single acceptors, on interstitial hydrogen and on 3d metals. The tests of the method as it's run here weren't blind: the calculation, and our rules for which values count, were refined after results on those cases had been seen, though nothing was fitted to them. In earlier blind tests against measurement, all three passed our mark on hydrogen and missed it on single donors, and r²SCAN passed it on 3d metals and missed it on single acceptors. A level in the gap is never negative, so the tally of signs says nothing here."], "members": [{"member": "MoTe2 (P6_3/mmc)", "note": "It isn't settled in HSE06 and DD-RSH-CAM. At a charge of +2 the larger supercell gave no usable energy for its lowest state.", "r²SCAN+rVV10": 0.99}, {"member": "MoSe2 (P6_3/mmc)", "r²SCAN+rVV10": 1.19, "HSE06": 1.28, "DD-RSH-CAM": 1.25}]}, {"quantity": "the acceptor level, at which it turns negative, in eV above the valence-band top", "methods_and_checks": ["Each member is one guest atom in a supercell at one k-point, corrected for the cell's size, and usually by a larger cell in r²SCAN, which in narrow gaps has four. With VASP its structures were searched for in PBEsol and relaxed in r²SCAN, with rVV10 where that is named. The hybrids HSE06 and DD-RSH-CAM, in our DFT code, start mainly from those and from each other's, and r²SCAN's levels are set against HSE06's band edges, so the three aren't independent. Spin–orbit coupling is left out. Where an element has several sites, members may be on different ones. A value that isn't settled is left out, and the members' own records have further doubts. On 104 measured levels r²SCAN was 14% of the gap off on average, which passed our mark. It missed on 3d metals on a site and in Ge. On 105 measured levels HSE06 was 13% of the gap off on average, which passed our mark. It missed on 3d metals on a site, on interstitials and in Ge. On 98 measured levels DD-RSH-CAM was 16% of the gap off on average, which passed our mark. It missed on 3d metals on a site, on interstitials, in Ge, on single acceptors, on interstitial hydrogen and on 3d metals. The tests of the method as it's run here weren't blind: the calculation, and our rules for which values count, were refined after results on those cases had been seen, though nothing was fitted to them. In earlier blind tests against measurement, all three passed our mark on hydrogen and missed it on single donors, and r²SCAN passed it on 3d metals and missed it on single acceptors. A level in the gap is never negative, so the tally of signs says nothing here."], "members": [{"member": "MoTe2 (P6_3/mmc)", "note": "It isn't settled in HSE06 and DD-RSH-CAM. At a charge of +2 the larger supercell gave no usable energy for its lowest state.", "r²SCAN+rVV10": 0.48}, {"member": "MoSe2 (P6_3/mmc)", "r²SCAN+rVV10": 0.29, "HSE06": 0.19, "DD-RSH-CAM": 0.18}]}, {"quantity": "formation energy from the elements at 0 K, with the Fermi level in mid-gap, in eV", "methods_and_checks": ["The guest comes from its element at 0 K, and any atom that it replaces returns to its own, so no compound limits their chemical potentials. The Fermi level is in the middle of HSE06's gap, and each method has its own lowest charge there. The elements have r²SCAN's structures and magnetic orders in each method, but for weak moments and moves worth under 0.05 eV, and any change that r²SCAN found in a larger supercell is added in each. Unless it's noted otherwise, the r²SCAN and rev-vdW-DF2 values are VASP's, shifted by our DFT code's difference from it on single points in r²SCAN. The HSE06 value comes from the same code and supercells as its levels, with no dispersion forces. The rev-vdW-DF2 value comes from single points in VASP on r²SCAN's structures and spins, at each charge within 0.5 eV of the lowest in r²SCAN. HSE06's and rev-vdW-DF2's formation energies haven't been checked against measurements."], "members": [{"member": "MoTe2 (P6_3/mmc)", "note": "At a charge of +2 the larger supercell gave no usable energy for its lowest state.", "r²SCAN+rVV10": 3.24, "rev-vdW-DF2": 3.16}, {"member": "MoSe2 (P6_3/mmc)", "note": "HSE06's value rests on elemental Mo, and a hybrid is poorly suited to a metal with partly filled d bands.", "r²SCAN+rVV10": 4.51, "HSE06": 4.77, "rev-vdW-DF2": 4.44}], "agreement": {"margin": 0.1, "all methods": {"on_each_member's_sign": {"agree": 2, "disagree": 0}, "on_each_pair's_order": {"agree": 1, "disagree": 0}}, "rev-vdW-DF2 against r²SCAN+rVV10": {"on_each_member's_sign": {"agree": 2, "disagree": 0}, "on_each_pair's_order": {"agree": 1, "disagree": 0}, "mean_difference": -0.075, "mean_absolute_difference_as_percent_of_the_mean_size": 1.9, "mean_absolute_difference_in_changes_between_members_as_percent_of_their_mean_size": 0.8}}}]}